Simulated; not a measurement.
{"fragment": "SiH", "formula": "SiH", "face": "Mo(111)", "about": "Part of a network of reactions for the thermal atomic layer deposition of Mo on itself. The slab was cut from the crystal at rev-vdW-DF2's lattice (a = 3.149 Å), and is 9.7 Å thick, with its lowest 50% of atoms held. In rev-vdW-DF2 its surface energy is 8% above that of the lowest face that was tried, (110). In rev-vdW-DF2's tests of this slab with Cl, CO and an adatom, a finer k-mesh than the energies' moved an energy of adsorption by up to 0.03 eV (1.5%), a wider cell (where the site was the same) by 0.010 eV (0.6%), and more held layers by 0.06 eV (3.7%), where the percentages are of those energies' mean size.", "method": "Plane-wave PAW DFT. rev-vdW-DF2 made the structures and vibrations, from starts that learned potentials proposed, and r²SCAN+rVV10, optB88-vdW and RPBE are single points on those structures. optB88-vdW is close kin to rev-vdW-DF2, so their agreement shows little, and RPBE has no dispersion, so it binds large fragments too weakly. A star marks what is adsorbed. Each fragment is alone in its cell on a clean face, where a film that grows is crowded and rough. Energies are electronic, with no zero-point energy unless they say so. The slab is Mo84, with its lowest 42 atoms held, in a cell of 1.20 nm² by 25 Å, with a dipole correction. Its k-mesh is 2×2 shifted for structures and 3×3 shifted for energies, which are extrapolated from a Gaussian smearing of 0.2 eV. Each energy had a search for lower electronic states. rev-vdW-DF2's also tested for a magnet, and the other methods have spin only where it found one. Free molecules and solids were relaxed in rev-vdW-DF2 too, in cells and meshes of their own, and each method has one cutoff for them and the slab. Atoms count as bonded within 1.22 times the sum of their covalent radii plus 0.1 Å, and hollows of different stacking aren't told apart. Wavenumbers are with the slab held still, so by the reduced mass the stretch of a bond to one of its atoms is too low, by up to about half where that atom is much the lighter.", "search": "The learned potential PET-MAD relaxed 32 starts, which were made by docking it at random sites. It then tried 16 changes to the lowest. Another learned potential relaxed 48 more starts. DFT relaxed 2 of the proposed structures.", "known_errors": ["Against 9 binding energies of H, O and small molecules on Ru, Rh and Ir, derived from measurements, the mean absolute error was 0.33 eV (29% of the mean size) in rev-vdW-DF2, 0.49 (43%) in r²SCAN+rVV10, 0.33 (29%) in optB88-vdW and 0.29 (25%) in RPBE. In rev-vdW-DF2, all of them were too strong. RPBE's error is mostly that of NH₃ and two alkanes, which it binds too weakly or not at all. In rev-vdW-DF2, 7 differences between them of over 0.2 eV (0.61 on average) were 25% off, and 100% had the right sign. So rev-vdW-DF2 missed our pass mark (0.2 eV and 25%, with differences under 50% off and 85% right in sign). Trends between faces are barely tested. No measured case had a halogen, a precursor or a large ligand, or was on Mo or a compound.", "A random 75 early fragments were searched again, about three times as hard and from another seed. In rev-vdW-DF2 that found a state over 0.1 eV lower (3% of a mean formation energy) in 6 of them, by at most 0.8 eV. The larger ones among them had had about 50 to 65 starts on PET-MAD, where later ones have 112."], "first_starts_that_became_something_else_on_PET-MAD": {"H* + Si*": 20}, "formation_energy_eV": {"reaction": "SiH4(g) → SiH* + 1.5 H2(g)", "rev-vdW-DF2": -2.01, "r²SCAN+rVV10": -2.24, "optB88-vdW": -1.82, "RPBE": -1.69, "range": "0.55 eV, 28% of their mean size (0.42 eV without RPBE)", "signs": "agree"}, "in_rev-vdW-DF2": {"bonded": "Si to 7 Mo; H to 1 Mo", "bonds_to_the_slab_Å": {"Si1–Mo(s)": [2.51, 2.67, 2.67, 2.68, 2.97, 2.98, 3.02], "H2–Mo(s)": [1.91]}, "own_bonds_Å": {"Si1–H2": 1.69}, "bader_charge_e": -0.57, "bader_charges_e": {"Si1": -0.01, "H2": -0.57}, "work_function_eV": {"clean": 4.27, "with_it": 4.39}, "d_band_centre_of_the_bonded_atoms_when_clean_eV": -0.17, "largest_move_of_a_slab_atom_Å": 0.21, "wavenumbers_cm-1": "179 212 288 433 1023 1258", "poses_and_their_eV_above_it_on_the_structures_mesh": [["Si to 7 Mo; H to 1 Mo", 0.0], ["Si to 7 Mo", 0.31]], "structure_Å": "Si1 0.00 0.00 0.85; H2 -0.49 1.40 1.65; Mo(s) 0.00 0.00 -1.65; Mo(s) 0.85 -2.45 -0.69; Mo(s) 1.69 1.91 -0.68; Mo(s) -2.50 0.47 -0.68; Mo(s) -1.66 -1.93 0.04; Mo(s) 2.50 -0.49 0.04; Mo(s) -0.84 2.42 0.07"}, "run_times": ["a search for a fragment's poses with the learned potential PET-MAD (86 atoms): 168 s on 16 vCPUs (AMD EPYC).", "relaxations with a learned potential, and not DFT (86 atoms): 9 s on one shared H100.", "rev-vdW-DF2 relaxation of a slab, 3 runs (84 to 86 atoms): 71 to 154 s each on 16 vCPUs (Intel Xeon).", "rev-vdW-DF2 single point on a slab, with a search for lower electronic states, 3 runs (84 to 86 atoms): 55 to 1,390 s each on 16 vCPUs (AMD EPYC, Intel Xeon).", "r²SCAN+rVV10 single point on a slab, with a search for lower electronic states, 2 runs (84 to 86 atoms): 183 to 250 s each on 16 vCPUs (AMD EPYC).", "optB88-vdW single point on a slab, with a search for lower electronic states, 2 runs (84 to 86 atoms): 69 to 81 s each on 16 vCPUs (AMD EPYC, Intel Xeon).", "RPBE single point on a slab, with a search for lower electronic states, 2 runs (84 to 86 atoms): 52 to 168 s each on 16 vCPUs (AMD EPYC, Intel Xeon).", "rev-vdW-DF2 force constants of an adsorbate by finite differences in the DFT code (86 atoms): 455 s on 16 vCPUs (Intel Xeon)."]}